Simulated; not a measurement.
{"formula": "YSc5N6", "space_group": "C2/m", "property": "point defect", "of": {"defect": "Sc on Y's site"}, "method": {"name": "HSE06 supercell at one k-point, with the atoms held where r²SCAN left them after a search in PBEsol, and corrected for its size", "program": "VASP 6.6.1, with our DFT code for the band gap and the permittivities, and pydefect 0.10.1 for the correction"}, "notes": ["Charges from +2 to −2 were calculated, in a supercell of 72 atoms whose images lie 9.7 Å apart. There, at one mean-value k-point, away from Γ, VASP relaxed 15 defect structures with PBEsol, and then, with r²SCAN, the best at each charge that the defect held. A relaxation stops, often at its first step in the second functional, once it is predicted to gain under 4 meV more in the first or 8 meV in the second, and that gain is counted. One that runs out of steps may have up to 50 meV left. The size correction (after Kumagai and Oba) uses a static permittivity of 61 to 68 by axis.", "VASP then ran HSE06 on one of the defect's structures and on the perfect cell, with the atoms held. Those are the states that were stable in r²SCAN or might become so, with any other spin that lay lowest in PBEsol but that neither of the two could hold, and the hybrid hasn't tested any other charge. The valence-band top is the perfect cell's highest level, moved by r²SCAN's step from its k-point to the true top, and the gap of 1.0 eV is HSE06's by our DFT code.", "Where Sc has a partly filled d or f shell, its levels are less sure, since its structures and spins come from semilocal functionals, and a hybrid too can misplace such a shell.", "An electron that might trap itself beside it wasn't sought. Only the nearest neighbours are listed, so longer bonds may be left out."], "caution": "The crystal's structure or ground state is in some doubt; see the notes after the results.", "values": {"host_band_gap_eV": 0.95, "stable_charges": [0], "transition_levels": []}, "structure": {"cell": {"a": 5.6, "b": 9.701, "c": 5.595, "beta": 109.46}, "sites": [["Y", "2a", 0, 0, 0], ["Sc", "2d", 0, 0.5, 0.5], ["Sc", "4g", 0, 0.3337, 0], ["Sc", "4h", 0, 0.1689, 0.5], ["N", "4i", 0.2582, 0, 0.7446], ["N", "8j", 0.2434, 0.3284, 0.7453]], "relaxed_in": "r²SCAN", "starting_structure": "a calculated one from the Alexandria database"}, "ground_state": {"method": "r²SCAN", "program": "our DFT code", "energy_above_hull_meV_per_atom": 39, "magnetic_order": "none"}, "notes_on_the_results": {"notes": ["The defect is neutral at every Fermi level, with no level found in the gap. No positive state was found to be stable in the gap. No negative state was found to be stable in the gap.", "Counting from the valence-band top, the study from r²SCAN's energies, in the same gap, has no level in the gap.", "At a charge of 0, it has 6 N at 2.27 Å, where Y had 6 N at 2.35 Å.", "The remaining notes are on the crystal's structure and ground state.", "In r²SCAN, a gap as narrow as this crystal's is often half the real one, or less."], "on_the_method": {"known_error": "This sort of defect wasn't checked systematically, but donors' levels deeper than 0.1 eV were 0.3 eV from measured ones on average, and anion vacancies' 0.5 eV."}}, "run_times": {"this_property": ["Our DFT code, r²SCAN single point (12 atoms, 4×4×4 k-mesh): 7 s on 4 vCPUs (Intel Xeon 6975P-C).", "Our DFT code, HSE06 single point with band energies (12 atoms, 5×5×5 k-mesh, bands at 2 k-points): 1.9 min on 16 vCPUs (Intel Xeon).", "Our DFT code, r²SCAN single point with band energies (12 atoms, 135 k-points, bands at 4 k-points): 12 s on 4 vCPUs (Intel Xeon 6975P-C).", "Our DFT code, r²SCAN DFPT Γ-point phonons, permittivity and Born charges with their ground state (12 atoms, 180 k-points, 8×8×8 k-mesh for the density and further k-points of its own for the field's response): 1.9 min on 16 vCPUs (AMD EPYC).", "pydefect, finite-size charge corrections, 13 runs: 2 to 3 s each on 4 vCPUs (AMD EPYC), summing to 36 s.", "Its runs, timed or not, include those on the perfect crystal, and the semilocal search for the defect's structures."]}}